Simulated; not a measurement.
{"material": "amorphous Si₀.₉Y₀.₁O₁.₉₅ on GaN", "family": "amorphous insulators on GaN and silicon carbide", "design": {"channel": "GaN", "host": "Si", "guest": "Y", "share": 0.1, "nitrogen": 0}, "what": "one periodic stack of amorphous Si₀.₉Y₀.₁O₁.₉₅ and GaN(0001), with two interfaces", "formula": "Ga120Y4H18N120O87Si36", "method": "Quenched from the melt with the learned potential PET-MAD, and partly relaxed in r²SCAN with the channel's inner planes held. The barriers use this stack's line-up, HSE06 edges for the channel, and dielectric-dependent PBE0 edges for the vibrating glass. The channel is two mirrored halves, whose backs are capped with hydrogen and face each other across a gap.", "check_against_measurements": {"summary": "Barriers for holes were compared with 18 photoemission values from three groups, mostly of simple oxides on GaN. A change of insulator within one group's values was 0.63 eV off, against 1.03 eV for predicting no change, but among the metal oxides alone it was hardly better than predicting no change. Barriers for electrons failed the same check (1.6 eV off, no better than no change), and oxynitrides, the interface's own dipole and the other properties are unchecked.", "properties": {"barrier for holes": {"bar": "missed, with an error in a change of 0.63 eV, where 0.5 was allowed and predicting no change gives 1.03", "least_change_taken_as_resolved": "0.65 eV"}}, "failed": {"barrier for electrons": "an error in a change of 1.63 eV, against a bar of 0.50 and 1.60 for predicting no change"}}, "known_limit": "Against 12 measured cases on GaN and SiC, ten of this method's conduction edges were within about 0.8 eV, as often high as low. MgO's was about 3 eV too low, and that of an oxide of Al and Ti 1.5 eV too high. So a change in the barrier for electrons between insulators was no better than predicting none.", "caveats": ["By our own rule, a cell is partly crystallised if its cations' strongest Bragg peak is over half a perfect crystal's. Glassy ones have 0.15 to 0.4 of it, and some lie between.", "The hybrid's gaps of these glasses can miss those of real films by about 2 eV either way. Silica's is 9.9 eV against a measured 8.9 (Afanas'ev and Stesmans, 2000), and MgO's barriers on GaN are 2.3 eV for holes and 0.1 for electrons, against a measured 1.2 and 2.8 (Supardan and colleagues, 2019)."], "against_photoemission": "This very pair wasn't compared. In the check's SiO₂ on GaN, the barrier for holes is within 0.1 eV of the median of 2 series of measurements (whose values span 1.2 eV). This design may miss by another amount.", "quench_ps": 13.8, "partly_crystallised": false, "strongest_bragg_peak_of_the_cations": 0.202, "barriers_ev": {"electrons": 4.263, "holes": 1.439}, "r2scan_gap_at_one_k_point_ev": 1.174, "largest_force_left_ev_angstrom": 0.151, "structure_from_learned_potential": {"lattice_angstrom": [[9.567, 5.524, 0.0], [-9.567, 5.524, 0.0], [0.0, 0.0, 47.701]], "sites_fractional": [["Ga", 0.9998, 0.4996, 0.5875], ["Ga", 0.1707, 0.8346, 0.5872], ["Ga", 0.0096, 0.0059, 0.5911], ["Ga", 0.1692, 0.3407, 0.5862], ["Ga", 0.3353, 0.6735, 0.5859], ["Ga", 0.3369, 0.1688, 0.5869], ["Ga", 0.4913, 0.4995, 0.5887], ["Ga", 0.6752, 0.8302, 0.5939], ["Ga", 0.503, 0.0057, 0.5895], ["Ga", 0.6705, 0.3371, 0.5855], ["Ga", 0.8334, 0.664, 0.5865], ["Ga", 0.8388, 0.1674, 0.5883], ["N", 0.1648, 0.6663, 0.5737], ["N", 0.3375, 0.0042, 0.5738], ["N", 0.1718, 0.1732, 0.5753], ["N", 0.3326, 0.5042, 0.5725], ["N", 0.5114, 0.8415, 0.5771], ["N", 0.5015, 0.3368, 0.5748], ["N", 0.6633, 0.6641, 0.5759], ["N", 0.8374, 0.9966, 0.5773], ["N", 0.6727, 0.17, 0.5748], ["N", 0.8354, 0.4992, 0.5728], ["N", 0.0019, 0.8358, 0.5759], ["N", 0.0017, 0.3337, 0.5732], ["Ga", 0.166, 0.6661, 0.5333], ["Ga", 0.3344, 0.0005, 0.5335], ["Ga", 0.1668, 0.1673, 0.5339], ["Ga", 0.3331, 0.5002, 0.5328], ["Ga", 0.5033, 0.8355, 0.535], ["Ga", 0.4999, 0.3343, 0.5336], ["Ga", 0.6654, 0.6668, 0.5346], ["Ga", 0.8335, 0.9985, 0.5353], ["Ga", 0.6678, 0.1667, 0.5339], ["Ga", 0.834, 0.4998, 0.5328], ["Ga", 0.0006, 0.8343, 0.5344], ["Ga", 1.0, 0.3334, 0.5333], ["N", 0.0, 0.5, 0.5203], ["N", 0.1667, 0.8333, 0.5203], ["N", 0.0, 0.0, 0.5203], ["N", 0.1667, 0.3333, 0.5203], ["N", 0.3333, 0.6667, 0.5203], ["N", 0.3333, 0.1667, 0.5203], ["N", 0.5, 0.5, 0.5203], ["N", 0.6667, 0.8333, 0.5203], ["N", 0.5, 0.0, 0.5203], ["N", 0.6667, 0.3333, 0.5203], ["N", 0.8333, 0.6667, 0.5203], ["N", 0.8333, 0.1667, 0.5203], ["Ga", 0.0, 0.5, 0.4793], ["Ga", 0.1667, 0.8333, 0.4793], ["Ga", 0.0, 0.0, 0.4793], ["Ga", 0.1667, 0.3333, 0.4793], ["Ga", 0.3333, 0.6667, 0.4793], ["Ga", 0.3333, 0.1667, 0.4793], ["Ga", 0.5, 0.5, 0.4793], ["Ga", 0.6667, 0.8333, 0.4793], ["Ga", 0.5, 0.0, 0.4793], ["Ga", 0.6667, 0.3333, 0.4793], ["Ga", 0.8333, 0.6667, 0.4793], ["Ga", 0.8333, 0.1667, 0.4793], ["N", 0.1667, 0.6667, 0.4659], ["N", 0.3333, 1.0, 0.4659], ["N", 0.1667, 0.1667, 0.4659], ["N", 0.3333, 0.5, 0.4659], ["N", 0.5, 0.8333, 0.4659], ["N", 0.5, 0.3333, 0.4659], ["N", 0.6667, 0.6667, 0.4659], ["N", 0.8333, 1.0, 0.4659], ["N", 0.6667, 0.1667, 0.4659], ["N", 0.8333, 0.5, 0.4659], ["N", 0.0, 0.8333, 0.4659], ["N", 1.0, 0.3333, 0.4659], ["Ga", 0.1667, 0.6667, 0.4249], ["Ga", 0.3333, 1.0, 0.4249], ["Ga", 0.1667, 0.1667, 0.4249], ["Ga", 0.3333, 0.5, 0.4249], ["Ga", 0.5, 0.8333, 0.4249], ["Ga", 0.5, 0.3333, 0.4249], ["Ga", 0.6667, 0.6667, 0.4249], ["Ga", 0.8333, 1.0, 0.4249], ["Ga", 0.6667, 0.1667, 0.4249], ["Ga", 0.8333, 0.5, 0.4249], ["Ga", 0.0, 0.8333, 0.4249], ["Ga", 1.0, 0.3333, 0.4249], ["N", 0.0, 0.5, 0.4114], ["N", 0.1667, 0.8333, 0.4114], ["N", 0.0, 0.0, 0.4114], ["N", 0.1667, 0.3333, 0.4114], ["N", 0.3333, 0.6667, 0.4114], ["N", 0.3333, 0.1667, 0.4114], ["N", 0.5, 0.5, 0.4114], ["N", 0.6667, 0.8333, 0.4114], ["N", 0.5, 0.0, 0.4114], ["N", 0.6667, 0.3333, 0.4114], ["N", 0.8333, 0.6667, 0.4114], ["N", 0.8333, 0.1667, 0.4114], ["Ga", 0.0, 0.5, 0.3704], ["Ga", 0.1667, 0.8333, 0.3704], ["Ga", 0.0, 0.0, 0.3704], ["Ga", 0.1667, 0.3333, 0.3704], ["Ga", 0.3333, 0.6667, 0.3704], ["Ga", 0.3333, 0.1667, 0.3704], ["Ga", 0.5, 0.5, 0.3704], ["Ga", 0.6667, 0.8333, 0.3704], ["Ga", 0.5, 0.0, 0.3704], ["Ga", 0.6667, 0.3333, 0.3704], ["Ga", 0.8333, 0.6667, 0.3704], ["Ga", 0.8333, 0.1667, 0.3704], ["N", 0.1667, 0.6667, 0.357], ["N", 0.3333, 1.0, 0.357], ["N", 0.1667, 0.1667, 0.357], ["N", 0.3333, 0.5, 0.357], ["N", 0.5, 0.8333, 0.357], ["N", 0.5, 0.3333, 0.357], ["N", 0.6667, 0.6667, 0.357], ["N", 0.8333, 1.0, 0.357], ["N", 0.6667, 0.1667, 0.357], ["N", 0.8333, 0.5, 0.357], ["N", 0.0, 0.8333, 0.357], ["N", 1.0, 0.3333, 0.357], ["H", 0.3333, 1.0, 0.3356], ["H", 0.1667, 0.1667, 0.3356], ["H", 0.3333, 0.5, 0.3356], ["H", 0.5, 0.8333, 0.3356], ["H", 0.6667, 0.6667, 0.3356], ["H", 0.6667, 0.1667, 0.3356], ["H", 0.8333, 0.5, 0.3356], ["H", 0.0, 0.8333, 0.3356], ["H", 1.0, 0.3333, 0.3356], ["Ga", 0.0016, 0.4941, 0.0017], ["Ga", 0.1639, 0.8238, 0.0003], ["Ga", 0.9968, 0.9924, 0.0003], ["Ga", 0.1721, 0.3321, 0.9971], ["Ga", 0.3363, 0.6688, 0.001], ["Ga", 0.3337, 0.1588, 0.0003], ["Ga", 0.4978, 0.4945, 0.0051], ["Ga", 0.6686, 0.8319, 0.0025], ["Ga", 0.5008, 0.9966, 0.0067], ["Ga", 0.6695, 0.332, 0.0003], ["Ga", 0.8384, 0.6598, 0.9986], ["Ga", 0.8371, 0.159, 0.9972], ["N", 0.1698, 0.6633, 0.0148], ["N", 0.3308, 0.9912, 0.0143], ["N", 0.1672, 0.1618, 0.0119], ["N", 0.3349, 0.5009, 0.0137], ["N", 0.5049, 0.8328, 0.0159], ["N", 0.4981, 0.3284, 0.014], ["N", 0.6689, 0.6617, 0.0119], ["N", 0.8342, 0.9961, 0.0145], ["N", 0.6713, 0.1635, 0.0126], ["N", 0.8327, 0.4936, 0.0146], ["N", 0.9997, 0.8288, 0.0139], ["N", 0.0024, 0.325, 0.012], ["Ga", 0.167, 0.6666, 0.0549], ["Ga", 0.3312, 0.9983, 0.0554], ["Ga", 0.1662, 0.1664, 0.0536], ["Ga", 0.3319, 0.4998, 0.0549], ["Ga", 0.5003, 0.8322, 0.0562], ["Ga", 0.4999, 0.3317, 0.0552], ["Ga", 0.6687, 0.6668, 0.0547], ["Ga", 0.8343, 0.0007, 0.0548], ["Ga", 0.6697, 0.1679, 0.0546], ["Ga", 0.8336, 0.4998, 0.0547], ["Ga", 0.9998, 0.8328, 0.0544], ["Ga", 0.0005, 0.3318, 0.0535], ["N", 0.0, 0.5, 0.0679], ["N", 0.1667, 0.8333, 0.0679], ["N", 0.0, 0.0, 0.0679], ["N", 0.1667, 0.3333, 0.0679], ["N", 0.3333, 0.6667, 0.0679], ["N", 0.3333, 0.1667, 0.0679], ["N", 0.5, 0.5, 0.0679], ["N", 0.6667, 0.8333, 0.0679], ["N", 0.5, 0.0, 0.0679], ["N", 0.6667, 0.3333, 0.0679], ["N", 0.8333, 0.6667, 0.0679], ["N", 0.8333, 0.1667, 0.0679], ["Ga", 0.0, 0.5, 0.1089], ["Ga", 0.1667, 0.8333, 0.1089], ["Ga", 0.0, 0.0, 0.1089], ["Ga", 0.1667, 0.3333, 0.1089], ["Ga", 0.3333, 0.6667, 0.1089], ["Ga", 0.3333, 0.1667, 0.1089], ["Ga", 0.5, 0.5, 0.1089], ["Ga", 0.6667, 0.8333, 0.1089], ["Ga", 0.5, 0.0, 0.1089], ["Ga", 0.6667, 0.3333, 0.1089], ["Ga", 0.8333, 0.6667, 0.1089], ["Ga", 0.8333, 0.1667, 0.1089], ["N", 0.1667, 0.6667, 0.1223], ["N", 0.3333, 1.0, 0.1223], ["N", 0.1667, 0.1667, 0.1223], ["N", 0.3333, 0.5, 0.1223], ["N", 0.5, 0.8333, 0.1223], ["N", 0.5, 0.3333, 0.1223], ["N", 0.6667, 0.6667, 0.1223], ["N", 0.8333, 1.0, 0.1223], ["N", 0.6667, 0.1667, 0.1223], ["N", 0.8333, 0.5, 0.1223], ["N", 0.0, 0.8333, 0.1223], ["N", 1.0, 0.3333, 0.1223], ["Ga", 0.1667, 0.6667, 0.1633], ["Ga", 0.3333, 1.0, 0.1633], ["Ga", 0.1667, 0.1667, 0.1633], ["Ga", 0.3333, 0.5, 0.1633], ["Ga", 0.5, 0.8333, 0.1633], ["Ga", 0.5, 0.3333, 0.1633], ["Ga", 0.6667, 0.6667, 0.1633], ["Ga", 0.8333, 1.0, 0.1633], ["Ga", 0.6667, 0.1667, 0.1633], ["Ga", 0.8333, 0.5, 0.1633], ["Ga", 0.0, 0.8333, 0.1633], ["Ga", 1.0, 0.3333, 0.1633], ["N", 0.0, 0.5, 0.1768], ["N", 0.1667, 0.8333, 0.1768], ["N", 0.0, 0.0, 0.1768], ["N", 0.1667, 0.3333, 0.1768], ["N", 0.3333, 0.6667, 0.1768], ["N", 0.3333, 0.1667, 0.1768], ["N", 0.5, 0.5, 0.1768], ["N", 0.6667, 0.8333, 0.1768], ["N", 0.5, 0.0, 0.1768], ["N", 0.6667, 0.3333, 0.1768], ["N", 0.8333, 0.6667, 0.1768], ["N", 0.8333, 0.1667, 0.1768], ["Ga", 0.0, 0.5, 0.2178], ["Ga", 0.1667, 0.8333, 0.2178], ["Ga", 0.0, 0.0, 0.2178], ["Ga", 0.1667, 0.3333, 0.2178], ["Ga", 0.3333, 0.6667, 0.2178], ["Ga", 0.3333, 0.1667, 0.2178], ["Ga", 0.5, 0.5, 0.2178], ["Ga", 0.6667, 0.8333, 0.2178], ["Ga", 0.5, 0.0, 0.2178], ["Ga", 0.6667, 0.3333, 0.2178], ["Ga", 0.8333, 0.6667, 0.2178], ["Ga", 0.8333, 0.1667, 0.2178], ["N", 0.1667, 0.6667, 0.2312], ["N", 0.3333, 1.0, 0.2312], ["N", 0.1667, 0.1667, 0.2312], ["N", 0.3333, 0.5, 0.2312], ["N", 0.5, 0.8333, 0.2312], ["N", 0.5, 0.3333, 0.2312], ["N", 0.6667, 0.6667, 0.2312], ["N", 0.8333, 1.0, 0.2312], ["N", 0.6667, 0.1667, 0.2312], ["N", 0.8333, 0.5, 0.2312], ["N", 0.0, 0.8333, 0.2312], ["N", 1.0, 0.3333, 0.2312], ["H", 0.3333, 1.0, 0.2526], ["H", 0.1667, 0.1667, 0.2526], ["H", 0.3333, 0.5, 0.2526], ["H", 0.5, 0.8333, 0.2526], ["H", 0.6667, 0.6667, 0.2526], ["H", 0.6667, 0.1667, 0.2526], ["H", 0.8333, 0.5, 0.2526], ["H", 0.0, 0.8333, 0.2526], ["H", 1.0, 0.3333, 0.2526], ["O", 0.6427, 0.2331, 0.7931], ["O", 0.3286, 0.8115, 0.672], ["O", 0.9961, 0.3308, 0.6711], ["O", 0.3155, 0.5539, 0.6704], ["Si", 0.9243, 0.6476, 0.6799], ["O", 0.0244, 0.633, 0.9179], ["O", 0.4222, 0.07, 0.7641], ["O", 0.5628, 0.6315, 0.7386], ["Si", 0.5497, 0.7582, 0.8451], ["O", 0.5249, 0.2012, 0.6736], ["O", 0.3612, 0.126, 0.9637], ["O", 0.2217, 0.1322, 0.7706], ["O", 0.6693, 0.8523, 0.9627], ["O", 0.224, 0.2195, 0.6685], ["Si", 0.7359, 0.0832, 0.8645], ["Y", 0.7737, 0.6275, 0.8427], ["Y", 0.4957, 0.1901, 0.7179], ["Si", 0.7219, 0.4966, 0.6437], ["Si", 0.3143, 0.678, 0.6891], ["Si", 0.1447, 0.6899, 0.8945], ["Si", 0.2446, 0.2544, 0.7022], ["O", 0.4362, 0.7548, 0.8243], ["Si", 0.4711, 0.4573, 0.7378], ["O", 0.0679, 0.6983, 0.6636], ["Si", 0.2085, 0.095, 0.6482], ["O", 0.8338, 0.1252, 0.7076], ["O", 0.2353, 0.3703, 0.9618], ["O", 0.9038, 0.1428, 0.8626], ["O", 0.3348, 0.2869, 0.8163], ["O", 0.2174, 0.8671, 0.896], ["O", 0.915, 0.0549, 0.8128], ["O", 0.5656, 0.3866, 0.7368], ["O", 0.8002, 0.9281, 0.9153], ["Si", 0.2131, 0.833, 0.6551], ["O", 0.8947, 0.2874, 0.8065], ["Si", 0.9496, 0.1898, 0.7927], ["O", 0.9874, 0.7534, 0.8328], ["O", 0.3132, 0.4501, 0.9086], ["O", 0.5077, 0.7045, 0.9216], ["Si", 0.2947, 0.3401, 0.9328], ["O", 0.1777, 0.6081, 0.7085], ["O", 0.103, 0.2525, 0.7127], ["Si", 0.7218, 0.7319, 0.6596], ["O", 0.3229, 0.7221, 0.768], ["O", 0.5099, 0.1708, 0.9188], ["Si", 0.8309, 0.9783, 0.9473], ["O", 0.2186, 0.9761, 0.6663], ["O", 0.2886, 0.1513, 0.7163], ["O", 0.98, 0.8548, 0.9096], ["O", 0.0511, 0.5888, 0.7576], ["O", 0.9532, 0.3834, 0.7221], ["O", 0.7716, 0.4329, 0.8306], ["Si", 0.2677, 0.0177, 0.7787], ["Si", 0.3235, 0.9577, 0.8692], ["O", 0.2631, 0.8488, 0.8444], ["Si", 0.3856, 0.6106, 0.8989], ["O", 0.8756, 0.126, 0.7626], ["O", 0.9596, 0.9656, 0.962], ["O", 0.0191, 0.5204, 0.9648], ["Si", 0.1769, 0.706, 0.7764], ["Si", 0.4972, 0.2508, 0.9461], ["O", 0.8393, 0.1189, 0.9597], ["O", 0.8919, 0.9065, 0.8618], ["O", 0.9487, 0.6272, 0.7126], ["O", 0.3872, 0.7373, 0.966], ["Si", 0.5761, 0.0937, 0.7745], ["O", 0.6601, 0.7721, 0.6868], ["O", 0.8275, 0.6133, 0.6226], ["O", 0.6403, 0.7085, 0.8258], ["Si", 0.5905, 0.7591, 0.7166], ["O", 0.4558, 0.3709, 0.9411], ["Si", 0.7563, 0.291, 0.8191], ["O", 0.6401, 0.3102, 0.9633], ["Si", 0.271, 0.1414, 0.8344], ["Si", 0.9591, 0.0533, 0.8454], ["O", 0.3683, 0.4133, 0.7107], ["Si", 0.2638, 0.2823, 0.7853], ["Si", 0.0323, 0.5526, 0.725], ["O", 0.5349, 0.9581, 0.9352], ["O", 0.1737, 0.8545, 0.7719], ["Y", 0.511, 0.7526, 0.7845], ["O", 0.1192, 0.2844, 0.7891], ["O", 0.7178, 0.8116, 0.6315], ["O", 0.8859, 0.1842, 0.6255], ["O", 0.1319, 0.6497, 0.8083], ["O", 0.8616, 0.6415, 0.9616], ["O", 0.6294, 0.5603, 0.6568], ["O", 0.2031, 0.1832, 0.9227], ["Si", 0.5168, 0.8094, 0.945], ["O", 0.378, 0.4176, 0.7674], ["O", 0.2345, 0.8474, 0.6223], ["Si", 0.0026, 0.6441, 0.9508], ["O", 0.4678, 0.9818, 0.8819], ["O", 0.74, 0.6756, 0.8854], ["O", 0.4186, 0.4647, 0.6248], ["O", 0.4632, 0.6411, 0.8696], ["O", 0.5929, 0.9722, 0.7871], ["O", 0.8094, 0.4884, 0.67], ["Si", 0.9758, 0.2753, 0.7028], ["Si", 0.5616, 0.0634, 0.9087], ["O", 0.3367, 0.1088, 0.8626], ["O", 0.2702, 0.6607, 0.9018], ["O", 0.0754, 0.6219, 0.8649], ["O", 0.1255, 0.1202, 0.8461], ["O", 0.9727, 0.4585, 0.625], ["O", 0.8713, 0.7581, 0.6731], ["O", 0.5309, 0.0656, 0.6262], ["O", 0.2786, 0.0344, 0.8124], ["O", 0.7166, 0.1264, 0.8967], ["O", 0.4422, 0.7465, 0.7111], ["Si", 0.9939, 0.3358, 0.6375], ["O", 0.6927, 0.1676, 0.843], ["Si", 0.5119, 0.1834, 0.641], ["Si", 0.8464, 0.8343, 0.8932], ["Si", 0.319, 0.519, 0.6373], ["O", 0.0797, 0.0352, 0.6272], ["O", 0.1598, 0.3798, 0.6272], ["O", 0.6506, 0.9139, 0.8597], ["Y", 0.1565, 0.9792, 0.931], ["Si", 0.1086, 0.7172, 0.836], ["O", 0.1336, 0.8021, 0.962], ["Si", 0.7622, 0.0656, 0.7377], ["O", 0.6348, 0.3417, 0.6272], ["O", 0.3407, 0.6593, 0.6233], ["O", 0.3591, 0.168, 0.6283], ["O", 0.6814, 0.8943, 0.7371], ["O", 0.6479, 0.1209, 0.7421]]}, "structure_after_r2scan": {"lattice_angstrom": [[9.567, 5.524, 0.0], [-9.567, 5.524, 0.0], [0.0, 0.0, 47.701]], "sites_fractional": [["Ga", 0.9966, 0.4991, 0.5874], ["Ga", 0.1673, 0.8342, 0.5867], ["Ga", 0.0055, 0.0053, 0.5909], ["Ga", 0.1659, 0.3404, 0.5865], ["Ga", 0.3327, 0.6732, 0.5857], ["Ga", 0.3325, 0.1682, 0.5871], ["Ga", 0.4874, 0.4989, 0.5886], ["Ga", 0.6708, 0.8306, 0.5938], ["Ga", 0.4999, 0.007, 0.5895], ["Ga", 0.6671, 0.3379, 0.5864], ["Ga", 0.8292, 0.6641, 0.5865], ["Ga", 0.8355, 0.1673, 0.5881], ["N", 0.1621, 0.666, 0.5736], ["N", 0.3344, 0.0044, 0.5738], ["N", 0.1686, 0.173, 0.5752], ["N", 0.3291, 0.5035, 0.5723], ["N", 0.5082, 0.8426, 0.577], ["N", 0.4981, 0.3361, 0.5749], ["N", 0.6593, 0.6645, 0.5758], ["N", 0.8342, 0.9966, 0.577], ["N", 0.6699, 0.1715, 0.575], ["N", 0.8321, 0.4992, 0.5731], ["N", 0.9982, 0.8353, 0.5758], ["N", 0.9992, 0.3336, 0.5731], ["Ga", 0.1656, 0.6659, 0.5334], ["Ga", 0.3342, 0.0007, 0.5335], ["Ga", 0.1666, 0.1675, 0.534], ["Ga", 0.3327, 0.5, 0.5328], ["Ga", 0.5031, 0.8359, 0.5351], ["Ga", 0.4996, 0.3341, 0.5338], ["Ga", 0.6646, 0.6668, 0.5346], ["Ga", 0.8331, 0.9985, 0.5353], ["Ga", 0.6674, 0.1672, 0.5341], ["Ga", 0.8335, 0.4996, 0.533], ["Ga", 0.9999, 0.8341, 0.5344], ["Ga", 0.9999, 0.3335, 0.5333], ["N", 0.0, 0.5, 0.5203], ["N", 0.1667, 0.8333, 0.5203], ["N", 0.0, 0.0, 0.5203], ["N", 0.1667, 0.3333, 0.5203], ["N", 0.3333, 0.6667, 0.5203], ["N", 0.3333, 0.1667, 0.5203], ["N", 0.5, 0.5, 0.5203], ["N", 0.6667, 0.8333, 0.5203], ["N", 0.5, 0.0, 0.5203], ["N", 0.6667, 0.3333, 0.5203], ["N", 0.8333, 0.6667, 0.5203], ["N", 0.8333, 0.1667, 0.5203], ["Ga", 0.0, 0.5, 0.4793], ["Ga", 0.1667, 0.8333, 0.4793], ["Ga", 0.0, 0.0, 0.4793], ["Ga", 0.1667, 0.3333, 0.4793], ["Ga", 0.3333, 0.6667, 0.4793], ["Ga", 0.3333, 0.1667, 0.4793], ["Ga", 0.5, 0.5, 0.4793], ["Ga", 0.6667, 0.8333, 0.4793], ["Ga", 0.5, 0.0, 0.4793], ["Ga", 0.6667, 0.3333, 0.4793], ["Ga", 0.8333, 0.6667, 0.4793], ["Ga", 0.8333, 0.1667, 0.4793], ["N", 0.1667, 0.6667, 0.4659], ["N", 0.3333, 1.0, 0.4659], ["N", 0.1667, 0.1667, 0.4659], ["N", 0.3333, 0.5, 0.4659], ["N", 0.5, 0.8333, 0.4659], ["N", 0.5, 0.3333, 0.4659], ["N", 0.6667, 0.6667, 0.4659], ["N", 0.8333, 1.0, 0.4659], ["N", 0.6667, 0.1667, 0.4659], ["N", 0.8333, 0.5, 0.4659], ["N", 0.0, 0.8333, 0.4659], ["N", 1.0, 0.3333, 0.4659], ["Ga", 0.1667, 0.6667, 0.4249], ["Ga", 0.3333, 1.0, 0.4249], ["Ga", 0.1667, 0.1667, 0.4249], ["Ga", 0.3333, 0.5, 0.4249], ["Ga", 0.5, 0.8333, 0.4249], ["Ga", 0.5, 0.3333, 0.4249], ["Ga", 0.6667, 0.6667, 0.4249], ["Ga", 0.8333, 1.0, 0.4249], ["Ga", 0.6667, 0.1667, 0.4249], ["Ga", 0.8333, 0.5, 0.4249], ["Ga", 0.0, 0.8333, 0.4249], ["Ga", 1.0, 0.3333, 0.4249], ["N", 0.0, 0.5, 0.4114], ["N", 0.1667, 0.8333, 0.4114], ["N", 0.0, 0.0, 0.4114], ["N", 0.1667, 0.3333, 0.4114], ["N", 0.3333, 0.6667, 0.4114], ["N", 0.3333, 0.1667, 0.4114], ["N", 0.5, 0.5, 0.4114], ["N", 0.6667, 0.8333, 0.4114], ["N", 0.5, 0.0, 0.4114], ["N", 0.6667, 0.3333, 0.4114], ["N", 0.8333, 0.6667, 0.4114], ["N", 0.8333, 0.1667, 0.4114], ["Ga", 0.0, 0.5, 0.3704], ["Ga", 0.1667, 0.8333, 0.3704], ["Ga", 0.0, 0.0, 0.3704], ["Ga", 0.1667, 0.3333, 0.3704], ["Ga", 0.3333, 0.6667, 0.3704], ["Ga", 0.3333, 0.1667, 0.3704], ["Ga", 0.5, 0.5, 0.3704], ["Ga", 0.6667, 0.8333, 0.3704], ["Ga", 0.5, 0.0, 0.3704], ["Ga", 0.6667, 0.3333, 0.3704], ["Ga", 0.8333, 0.6667, 0.3704], ["Ga", 0.8333, 0.1667, 0.3704], ["N", 0.1667, 0.6667, 0.357], ["N", 0.3333, 1.0, 0.357], ["N", 0.1667, 0.1667, 0.357], ["N", 0.3333, 0.5, 0.357], ["N", 0.5, 0.8333, 0.357], ["N", 0.5, 0.3333, 0.357], ["N", 0.6667, 0.6667, 0.357], ["N", 0.8333, 1.0, 0.357], ["N", 0.6667, 0.1667, 0.357], ["N", 0.8333, 0.5, 0.357], ["N", 0.0, 0.8333, 0.357], ["N", 1.0, 0.3333, 0.357], ["H", 0.3333, 1.0, 0.3356], ["H", 0.1667, 0.1667, 0.3356], ["H", 0.3333, 0.5, 0.3356], ["H", 0.5, 0.8333, 0.3356], ["H", 0.6667, 0.6667, 0.3356], ["H", 0.6667, 0.1667, 0.3356], ["H", 0.8333, 0.5, 0.3356], ["H", 0.0, 0.8333, 0.3356], ["H", 1.0, 0.3333, 0.3356], ["Ga", 0.0007, 0.4981, 0.0005], ["Ga", 0.1626, 0.8265, 0.9995], ["Ga", 0.9954, 0.995, 0.0001], ["Ga", 0.1687, 0.3362, 0.9975], ["Ga", 0.3381, 0.6758, 0.0008], ["Ga", 0.3337, 0.1598, 0.0013], ["Ga", 0.4961, 0.4912, 0.0004], ["Ga", 0.6689, 0.8346, 0.0028], ["Ga", 0.4937, 0.9868, 0.0034], ["Ga", 0.6677, 0.3317, 0.0009], ["Ga", 0.8353, 0.6614, 0.9985], ["Ga", 0.8357, 0.1636, 0.9978], ["N", 0.169, 0.6658, 0.0142], ["N", 0.3296, 0.991, 0.0141], ["N", 0.1666, 0.1655, 0.0117], ["N", 0.3373, 0.505, 0.0123], ["N", 0.5066, 0.8315, 0.0172], ["N", 0.4974, 0.3299, 0.0144], ["N", 0.6654, 0.6615, 0.011], ["N", 0.8345, 0.9996, 0.0146], ["N", 0.6648, 0.1594, 0.0119], ["N", 0.8323, 0.4957, 0.0144], ["N", 0.9983, 0.8311, 0.0137], ["N", 0.0005, 0.3301, 0.0124], ["Ga", 0.1668, 0.6669, 0.0545], ["Ga", 0.3319, 0.9981, 0.055], ["Ga", 0.166, 0.1667, 0.0536], ["Ga", 0.3337, 0.5009, 0.054], ["Ga", 0.5006, 0.8328, 0.0566], ["Ga", 0.4999, 0.3332, 0.055], ["Ga", 0.6671, 0.6656, 0.0539], ["Ga", 0.8341, 0.0009, 0.0548], ["Ga", 0.6676, 0.166, 0.0539], ["Ga", 0.8337, 0.5001, 0.0545], ["Ga", 0.9997, 0.8331, 0.0542], ["Ga", 0.0001, 0.333, 0.0536], ["N", 0.0, 0.5, 0.0679], ["N", 0.1667, 0.8333, 0.0679], ["N", 0.0, 0.0, 0.0679], ["N", 0.1667, 0.3333, 0.0679], ["N", 0.3333, 0.6667, 0.0679], ["N", 0.3333, 0.1667, 0.0679], ["N", 0.5, 0.5, 0.0679], ["N", 0.6667, 0.8333, 0.0679], ["N", 0.5, 0.0, 0.0679], ["N", 0.6667, 0.3333, 0.0679], ["N", 0.8333, 0.6667, 0.0679], ["N", 0.8333, 0.1667, 0.0679], ["Ga", 0.0, 0.5, 0.1089], ["Ga", 0.1667, 0.8333, 0.1089], ["Ga", 0.0, 0.0, 0.1089], ["Ga", 0.1667, 0.3333, 0.1089], ["Ga", 0.3333, 0.6667, 0.1089], ["Ga", 0.3333, 0.1667, 0.1089], ["Ga", 0.5, 0.5, 0.1089], ["Ga", 0.6667, 0.8333, 0.1089], ["Ga", 0.5, 0.0, 0.1089], ["Ga", 0.6667, 0.3333, 0.1089], ["Ga", 0.8333, 0.6667, 0.1089], ["Ga", 0.8333, 0.1667, 0.1089], ["N", 0.1667, 0.6667, 0.1223], ["N", 0.3333, 1.0, 0.1223], ["N", 0.1667, 0.1667, 0.1223], ["N", 0.3333, 0.5, 0.1223], ["N", 0.5, 0.8333, 0.1223], ["N", 0.5, 0.3333, 0.1223], ["N", 0.6667, 0.6667, 0.1223], ["N", 0.8333, 1.0, 0.1223], ["N", 0.6667, 0.1667, 0.1223], ["N", 0.8333, 0.5, 0.1223], ["N", 0.0, 0.8333, 0.1223], ["N", 1.0, 0.3333, 0.1223], ["Ga", 0.1667, 0.6667, 0.1633], ["Ga", 0.3333, 1.0, 0.1633], ["Ga", 0.1667, 0.1667, 0.1633], ["Ga", 0.3333, 0.5, 0.1633], ["Ga", 0.5, 0.8333, 0.1633], ["Ga", 0.5, 0.3333, 0.1633], ["Ga", 0.6667, 0.6667, 0.1633], ["Ga", 0.8333, 1.0, 0.1633], ["Ga", 0.6667, 0.1667, 0.1633], ["Ga", 0.8333, 0.5, 0.1633], ["Ga", 0.0, 0.8333, 0.1633], ["Ga", 1.0, 0.3333, 0.1633], ["N", 0.0, 0.5, 0.1768], ["N", 0.1667, 0.8333, 0.1768], ["N", 0.0, 0.0, 0.1768], ["N", 0.1667, 0.3333, 0.1768], ["N", 0.3333, 0.6667, 0.1768], ["N", 0.3333, 0.1667, 0.1768], ["N", 0.5, 0.5, 0.1768], ["N", 0.6667, 0.8333, 0.1768], ["N", 0.5, 0.0, 0.1768], ["N", 0.6667, 0.3333, 0.1768], ["N", 0.8333, 0.6667, 0.1768], ["N", 0.8333, 0.1667, 0.1768], ["Ga", 0.0, 0.5, 0.2178], ["Ga", 0.1667, 0.8333, 0.2178], ["Ga", 0.0, 0.0, 0.2178], ["Ga", 0.1667, 0.3333, 0.2178], ["Ga", 0.3333, 0.6667, 0.2178], ["Ga", 0.3333, 0.1667, 0.2178], ["Ga", 0.5, 0.5, 0.2178], ["Ga", 0.6667, 0.8333, 0.2178], ["Ga", 0.5, 0.0, 0.2178], ["Ga", 0.6667, 0.3333, 0.2178], ["Ga", 0.8333, 0.6667, 0.2178], ["Ga", 0.8333, 0.1667, 0.2178], ["N", 0.1667, 0.6667, 0.2312], ["N", 0.3333, 1.0, 0.2312], ["N", 0.1667, 0.1667, 0.2312], ["N", 0.3333, 0.5, 0.2312], ["N", 0.5, 0.8333, 0.2312], ["N", 0.5, 0.3333, 0.2312], ["N", 0.6667, 0.6667, 0.2312], ["N", 0.8333, 1.0, 0.2312], ["N", 0.6667, 0.1667, 0.2312], ["N", 0.8333, 0.5, 0.2312], ["N", 0.0, 0.8333, 0.2312], ["N", 1.0, 0.3333, 0.2312], ["H", 0.3333, 1.0, 0.2526], ["H", 0.1667, 0.1667, 0.2526], ["H", 0.3333, 0.5, 0.2526], ["H", 0.5, 0.8333, 0.2526], ["H", 0.6667, 0.6667, 0.2526], ["H", 0.6667, 0.1667, 0.2526], ["H", 0.8333, 0.5, 0.2526], ["H", 0.0, 0.8333, 0.2526], ["H", 1.0, 0.3333, 0.2526], ["O", 0.6295, 0.2549, 0.7931], ["O", 0.3128, 0.8064, 0.6707], ["O", 0.981, 0.3294, 0.6714], ["O", 0.3049, 0.5529, 0.6702], ["Si", 0.9109, 0.6498, 0.6802], ["O", 0.0115, 0.6501, 0.917], ["O", 0.4046, 0.0834, 0.7665], ["O", 0.549, 0.6375, 0.7379], ["Si", 0.5416, 0.7831, 0.8463], ["O", 0.5101, 0.201, 0.674], ["O", 0.3635, 0.1366, 0.9642], ["O", 0.205, 0.1476, 0.7697], ["O", 0.6671, 0.8804, 0.9636], ["O", 0.2122, 0.2214, 0.6686], ["Si", 0.7253, 0.1125, 0.8643], ["Y", 0.7701, 0.6546, 0.8433], ["Y", 0.4795, 0.1945, 0.7184], ["Si", 0.7051, 0.4997, 0.6445], ["Si", 0.3006, 0.6763, 0.6886], ["Si", 0.1356, 0.7044, 0.8944], ["Si", 0.2264, 0.253, 0.7027], ["O", 0.4214, 0.7651, 0.8256], ["Si", 0.4536, 0.4638, 0.738], ["O", 0.0505, 0.6983, 0.6626], ["Si", 0.1971, 0.0961, 0.6486], ["O", 0.8104, 0.1297, 0.7083], ["O", 0.2084, 0.3868, 0.9614], ["O", 0.8919, 0.1683, 0.8623], ["O", 0.3161, 0.2964, 0.816], ["O", 0.2108, 0.8809, 0.8961], ["O", 0.9037, 0.0757, 0.8129], ["O", 0.5462, 0.3911, 0.7365], ["O", 0.7937, 0.9482, 0.9158], ["Si", 0.1979, 0.8318, 0.6549], ["O", 0.8809, 0.3075, 0.8056], ["Si", 0.9351, 0.2083, 0.7925], ["O", 0.9865, 0.7822, 0.8349], ["O", 0.3302, 0.4782, 0.9116], ["O", 0.4943, 0.7359, 0.925], ["Si", 0.2935, 0.3652, 0.9362], ["O", 0.1633, 0.6064, 0.7076], ["O", 0.0804, 0.2439, 0.7123], ["Si", 0.7096, 0.7383, 0.6606], ["O", 0.3157, 0.7504, 0.7677], ["O", 0.5086, 0.2127, 0.9186], ["Si", 0.8309, 0.9968, 0.9478], ["O", 0.2051, 0.9752, 0.6663], ["O", 0.2714, 0.1499, 0.7162], ["O", 0.9878, 0.8977, 0.9068], ["O", 0.0457, 0.5992, 0.7574], ["O", 0.9411, 0.387, 0.7227], ["O", 0.7675, 0.4629, 0.8289], ["Si", 0.2454, 0.0301, 0.7787], ["Si", 0.3154, 0.9772, 0.8696], ["O", 0.2634, 0.87, 0.8446], ["Si", 0.3821, 0.6357, 0.9013], ["O", 0.859, 0.1381, 0.7629], ["O", 0.9566, 0.9762, 0.9616], ["O", 0.015, 0.5332, 0.9637], ["Si", 0.1655, 0.7259, 0.7757], ["Si", 0.4946, 0.2733, 0.9487], ["O", 0.849, 0.1411, 0.96], ["O", 0.8705, 0.9262, 0.8613], ["O", 0.9383, 0.6304, 0.7126], ["O", 0.3948, 0.8016, 0.9699], ["Si", 0.5597, 0.1098, 0.7763], ["O", 0.6533, 0.7855, 0.6876], ["O", 0.8079, 0.6116, 0.6225], ["O", 0.6343, 0.7351, 0.8274], ["Si", 0.5774, 0.7674, 0.717], ["O", 0.4494, 0.3974, 0.9519], ["Si", 0.7465, 0.3172, 0.8184], ["O", 0.642, 0.3294, 0.9638], ["Si", 0.2488, 0.1525, 0.8347], ["Si", 0.9444, 0.0754, 0.8457], ["O", 0.3459, 0.4131, 0.7115], ["Si", 0.247, 0.296, 0.7851], ["Si", 0.0221, 0.5564, 0.7252], ["O", 0.5406, 0.0015, 0.9362], ["O", 0.154, 0.8689, 0.7696], ["Y", 0.4971, 0.7715, 0.7857], ["O", 0.1041, 0.302, 0.7882], ["O", 0.7058, 0.8139, 0.6318], ["O", 0.8786, 0.1845, 0.6252], ["O", 0.1223, 0.6755, 0.8078], ["O", 0.8549, 0.6524, 0.9611], ["O", 0.6149, 0.566, 0.6578], ["O", 0.2247, 0.2106, 0.9248], ["Si", 0.5183, 0.8529, 0.9466], ["O", 0.363, 0.4306, 0.7675], ["O", 0.2222, 0.8478, 0.6222], ["Si", 0.9956, 0.6559, 0.9503], ["O", 0.4608, 0.0131, 0.8837], ["O", 0.7403, 0.6983, 0.887], ["O", 0.4083, 0.4601, 0.6242], ["O", 0.4633, 0.6735, 0.8725], ["O", 0.5809, 0.9916, 0.7894], ["O", 0.7945, 0.4912, 0.6702], ["Si", 0.9578, 0.2751, 0.7033], ["Si", 0.5599, 0.1031, 0.9092], ["O", 0.3227, 0.1242, 0.8619], ["O", 0.2543, 0.6678, 0.9034], ["O", 0.0732, 0.6412, 0.8642], ["O", 0.1101, 0.1404, 0.848], ["O", 0.9649, 0.4577, 0.6247], ["O", 0.8585, 0.7607, 0.6733], ["O", 0.5236, 0.0718, 0.6257], ["O", 0.2386, 0.0369, 0.8125], ["O", 0.7122, 0.1613, 0.8965], ["O", 0.4286, 0.7502, 0.7103], ["Si", 0.9846, 0.335, 0.6379], ["O", 0.6821, 0.1977, 0.8432], ["Si", 0.5007, 0.1853, 0.6414], ["Si", 0.8424, 0.8594, 0.8931], ["Si", 0.3108, 0.5163, 0.6374], ["O", 0.0698, 0.0376, 0.6271], ["O", 0.1509, 0.379, 0.6273], ["O", 0.636, 0.9436, 0.8595], ["Y", 0.1558, 0.997, 0.9313], ["Si", 0.1054, 0.7419, 0.8362], ["O", 0.1277, 0.8135, 0.9612], ["Si", 0.7416, 0.0745, 0.7388], ["O", 0.6213, 0.3445, 0.6278], ["O", 0.335, 0.6564, 0.6228], ["O", 0.3474, 0.167, 0.6284], ["O", 0.6592, 0.9025, 0.7383], ["O", 0.6282, 0.1302, 0.7436]]}, "definitions": "The barrier for holes is the channel's valence edge less the insulator's, and that for electrons is the insulator's conduction edge less the channel's. By our own rule, the glass's valence edge passes over one filled level for every 20 anions, which in oxides usually puts it 0.2 to 0.7 eV under the highest, and with nitrogen can put it further. Its conduction edge passes over up to as many empty levels that are spread over fewer than ten atoms.", "run_times": ["r²SCAN and HSE06 on the channel's crystal (4 atoms): 11 s on 16 vCPUs (Intel Xeon).", "melt, quench and vibrations of the glass with PET-MAD, 6 runs (115 atoms): 2,351 to 2,452 s each on 4 vCPUs (AMD EPYC).", "r²SCAN relaxation of the glass in the DFT code, 6 runs (115 atoms): 103 to 440 s each on 16 vCPUs (AMD EPYC).", "levels of the glass in the DFT code, once with HSE06 and twice with dielectric-dependent PBE0, 6 runs (115 atoms): 226 to 365 s each on 16 vCPUs (AMD EPYC).", "melt and quench of the insulator on the channel with PET-MAD, 10 runs (295 atoms): 897 to 1,769 s each on 16 vCPUs (AMD EPYC, Intel Xeon).", "r²SCAN relaxation of the stack in the DFT code, 10 runs (385 atoms): 435 to 673 s each on 16 vCPUs (AMD EPYC, Intel Xeon)."]}